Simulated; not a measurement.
{"material": "amorphous Ta₀.₆Sm₀.₄O₂.₁ on GaN", "family": "amorphous insulators on GaN and silicon carbide", "design": {"channel": "GaN", "host": "Ta", "guest": "Sm", "share": 0.4, "nitrogen": 0}, "what": "one periodic stack of amorphous Ta₀.₆Sm₀.₄O₂.₁ and GaN(0001), with two interfaces", "formula": "Ga120Sm13Ta19H18N120O76", "method": "Quenched from the melt with the learned potential PET-MAD, and partly relaxed in r²SCAN (our DFT code) with the channel's inner planes held. The barriers use this stack's line-up, HSE06 edges for the channel, and dielectric-dependent PBE0 edges for the vibrating glass. The channel is two mirrored halves, whose backs are capped with hydrogen and face each other across a gap.", "check_against_measurements": {"summary": "Barriers for holes were compared with 18 photoemission values from three groups, mostly of simple oxides on GaN. A change of insulator within one group's values was 0.63 eV off, against 1.03 eV for predicting no change, but among the metal oxides alone it was hardly better than predicting no change. Barriers for electrons failed the same check (1.6 eV off, no better than no change), and oxynitrides, the interface's own dipole and the other properties are unchecked.", "properties": {"barrier for holes": {"bar": "missed, with an error in a change of 0.63 eV, where 0.5 was allowed and predicting no change gives 1.03", "least_change_taken_as_resolved": "0.65 eV"}}, "failed": {"barrier for electrons": "an error in a change of 1.63 eV, against a bar of 0.50 and 1.60 for predicting no change"}}, "known_limit": "Against 12 measured cases on GaN and SiC, ten of this method's conduction edges were within about 0.8 eV, as often high as low. MgO's was about 3 eV too low, and that of an oxide of Al and Ti 1.5 eV too high. So a change in the barrier for electrons between insulators was no better than predicting none. Where our DFT code holds a lanthanide's 4f shell in the core, it uses pslibrary's PAW files with an added f projector. That projector was set by agreement with VASP, so a repeat in VASP isn't wholly independent.", "caveats": ["The learned potential treated Sm as Y. DFT has Sm with its 4f shell in the core, so the edges leave out any 4f levels.", "By our own rule, a cell is partly crystallised if its cations' strongest Bragg peak is over half a perfect crystal's. Glassy ones have 0.15 to 0.4 of it, and some lie between.", "The hybrid's gaps of these glasses can miss those of real films by about 2 eV either way. Silica's is 9.9 eV against a measured 8.9 (Afanas'ev and Stesmans, 2000), and MgO's barriers on GaN are 2.3 eV for holes and 0.1 for electrons, against a measured 1.2 and 2.8 (Supardan and colleagues, 2019)."], "against_photoemission": "This very pair wasn't compared. In the check's Ta₂O₅ on GaN, the insulator's conduction edge over the channel's valence edge is 0.78 eV above one group's measured value, and the barrier for holes is 0.44 eV above one group's measured value. This design may miss by another amount.", "quench_ps": 13.8, "partly_crystallised": false, "strongest_bragg_peak_of_the_cations": 0.266, "barriers_ev": {"electrons": 1.478, "holes": 1.141}, "r2scan_gap_at_one_k_point_ev": 2.282, "largest_force_left_ev_angstrom": 0.094, "structure_from_learned_potential": {"lattice_angstrom": [[9.567, 5.524, 0.0], [-9.567, 5.524, 0.0], [0.0, 0.0, 45.705]], "sites_fractional": [["Ga", 0.0055, 0.4989, 0.6165], ["Ga", 0.175, 0.8309, 0.6129], ["Ga", 0.0019, 0.9971, 0.6139], ["Ga", 0.1657, 0.3337, 0.6153], ["Ga", 0.3318, 0.6614, 0.613], ["Ga", 0.3325, 0.1686, 0.6134], ["Ga", 0.5009, 0.5003, 0.6154], ["Ga", 0.6706, 0.8365, 0.6131], ["Ga", 0.5025, 0.0068, 0.6127], ["Ga", 0.6633, 0.3297, 0.6163], ["Ga", 0.834, 0.6654, 0.6059], ["Ga", 0.8382, 0.1655, 0.6165], ["N", 0.1661, 0.6606, 0.5989], ["N", 0.3343, 0.0032, 0.5988], ["N", 0.1659, 0.1675, 0.6002], ["N", 0.3349, 0.4965, 0.6], ["N", 0.4996, 0.8341, 0.6008], ["N", 0.5026, 0.3361, 0.6004], ["N", 0.6672, 0.6665, 0.5991], ["N", 0.8371, 0.0009, 0.5998], ["N", 0.6736, 0.1698, 0.6003], ["N", 0.8345, 0.4968, 0.6019], ["N", 0.0041, 0.8308, 0.5994], ["N", 1.0, 0.3327, 0.6003], ["Ga", 0.166, 0.665, 0.5569], ["Ga", 0.3337, 0.0009, 0.5567], ["Ga", 0.1669, 0.1677, 0.5575], ["Ga", 0.333, 0.4987, 0.5574], ["Ga", 0.4994, 0.8335, 0.5574], ["Ga", 0.5007, 0.334, 0.5577], ["Ga", 0.6646, 0.6663, 0.5562], ["Ga", 0.8341, 0.0012, 0.5574], ["Ga", 0.6686, 0.1674, 0.5577], ["Ga", 0.8337, 0.4968, 0.5572], ["Ga", 0.0024, 0.8351, 0.5562], ["Ga", 1.0, 0.3329, 0.5579], ["N", 0.0, 0.5, 0.5431], ["N", 0.1667, 0.8333, 0.5431], ["N", 0.0, 0.0, 0.5431], ["N", 0.1667, 0.3333, 0.5431], ["N", 0.3333, 0.6667, 0.5431], ["N", 0.3333, 0.1667, 0.5431], ["N", 0.5, 0.5, 0.5431], ["N", 0.6667, 0.8333, 0.5431], ["N", 0.5, 0.0, 0.5431], ["N", 0.6667, 0.3333, 0.5431], ["N", 0.8333, 0.6667, 0.5431], ["N", 0.8333, 0.1667, 0.5431], ["Ga", 0.0, 0.5, 0.5002], ["Ga", 0.1667, 0.8333, 0.5002], ["Ga", 0.0, 0.0, 0.5002], ["Ga", 0.1667, 0.3333, 0.5002], ["Ga", 0.3333, 0.6667, 0.5002], ["Ga", 0.3333, 0.1667, 0.5002], ["Ga", 0.5, 0.5, 0.5002], ["Ga", 0.6667, 0.8333, 0.5002], ["Ga", 0.5, 0.0, 0.5002], ["Ga", 0.6667, 0.3333, 0.5002], ["Ga", 0.8333, 0.6667, 0.5002], ["Ga", 0.8333, 0.1667, 0.5002], ["N", 0.1667, 0.6667, 0.4862], ["N", 0.3333, 1.0, 0.4862], ["N", 0.1667, 0.1667, 0.4862], ["N", 0.3333, 0.5, 0.4862], ["N", 0.5, 0.8333, 0.4862], ["N", 0.5, 0.3333, 0.4862], ["N", 0.6667, 0.6667, 0.4862], ["N", 0.8333, 1.0, 0.4862], ["N", 0.6667, 0.1667, 0.4862], ["N", 0.8333, 0.5, 0.4862], ["N", 0.0, 0.8333, 0.4862], ["N", 1.0, 0.3333, 0.4862], ["Ga", 0.1667, 0.6667, 0.4434], ["Ga", 0.3333, 1.0, 0.4434], ["Ga", 0.1667, 0.1667, 0.4434], ["Ga", 0.3333, 0.5, 0.4434], ["Ga", 0.5, 0.8333, 0.4434], ["Ga", 0.5, 0.3333, 0.4434], ["Ga", 0.6667, 0.6667, 0.4434], ["Ga", 0.8333, 1.0, 0.4434], ["Ga", 0.6667, 0.1667, 0.4434], ["Ga", 0.8333, 0.5, 0.4434], ["Ga", 0.0, 0.8333, 0.4434], ["Ga", 1.0, 0.3333, 0.4434], ["N", 0.0, 0.5, 0.4294], ["N", 0.1667, 0.8333, 0.4294], ["N", 0.0, 0.0, 0.4294], ["N", 0.1667, 0.3333, 0.4294], ["N", 0.3333, 0.6667, 0.4294], ["N", 0.3333, 0.1667, 0.4294], ["N", 0.5, 0.5, 0.4294], ["N", 0.6667, 0.8333, 0.4294], ["N", 0.5, 0.0, 0.4294], ["N", 0.6667, 0.3333, 0.4294], ["N", 0.8333, 0.6667, 0.4294], ["N", 0.8333, 0.1667, 0.4294], ["Ga", 0.0, 0.5, 0.3866], ["Ga", 0.1667, 0.8333, 0.3866], ["Ga", 0.0, 0.0, 0.3866], ["Ga", 0.1667, 0.3333, 0.3866], ["Ga", 0.3333, 0.6667, 0.3866], ["Ga", 0.3333, 0.1667, 0.3866], ["Ga", 0.5, 0.5, 0.3866], ["Ga", 0.6667, 0.8333, 0.3866], ["Ga", 0.5, 0.0, 0.3866], ["Ga", 0.6667, 0.3333, 0.3866], ["Ga", 0.8333, 0.6667, 0.3866], ["Ga", 0.8333, 0.1667, 0.3866], ["N", 0.1667, 0.6667, 0.3726], ["N", 0.3333, 1.0, 0.3726], ["N", 0.1667, 0.1667, 0.3726], ["N", 0.3333, 0.5, 0.3726], ["N", 0.5, 0.8333, 0.3726], ["N", 0.5, 0.3333, 0.3726], ["N", 0.6667, 0.6667, 0.3726], ["N", 0.8333, 1.0, 0.3726], ["N", 0.6667, 0.1667, 0.3726], ["N", 0.8333, 0.5, 0.3726], ["N", 0.0, 0.8333, 0.3726], ["N", 1.0, 0.3333, 0.3726], ["H", 0.3333, 1.0, 0.3503], ["H", 0.1667, 0.1667, 0.3503], ["H", 0.3333, 0.5, 0.3503], ["H", 0.5, 0.8333, 0.3503], ["H", 0.6667, 0.6667, 0.3503], ["H", 0.6667, 0.1667, 0.3503], ["H", 0.8333, 0.5, 0.3503], ["H", 0.0, 0.8333, 0.3503], ["H", 1.0, 0.3333, 0.3503], ["Ga", 0.0018, 0.5016, 0.0021], ["Ga", 0.1637, 0.8316, 0.001], ["Ga", 0.9997, 0.0001, 0.0006], ["Ga", 0.1626, 0.3338, 0.0023], ["Ga", 0.3339, 0.6686, 0.9987], ["Ga", 0.3331, 0.1676, 0.0], ["Ga", 0.499, 0.5005, 0.0006], ["Ga", 0.6645, 0.8327, 0.9984], ["Ga", 0.503, 0.001, 0.9996], ["Ga", 0.6699, 0.3358, 0.0014], ["Ga", 0.8328, 0.6666, 0.0009], ["Ga", 0.8326, 0.1663, 0.9981], ["N", 0.1702, 0.6683, 0.0142], ["N", 0.3343, 0.0008, 0.0126], ["N", 0.1663, 0.1671, 0.0144], ["N", 0.3326, 0.5025, 0.0139], ["N", 0.4996, 0.8331, 0.0138], ["N", 0.5006, 0.334, 0.014], ["N", 0.6656, 0.667, 0.0133], ["N", 0.8305, 0.9974, 0.0134], ["N", 0.6669, 0.1671, 0.0137], ["N", 0.8354, 0.5033, 0.0154], ["N", 0.9976, 0.8331, 0.0149], ["N", 0.9968, 0.3328, 0.0147], ["Ga", 0.1679, 0.667, 0.0569], ["Ga", 0.334, 0.0003, 0.0563], ["Ga", 0.1665, 0.1662, 0.057], ["Ga", 0.3335, 0.5012, 0.0567], ["Ga", 0.5002, 0.8331, 0.0564], ["Ga", 0.5002, 0.3335, 0.0568], ["Ga", 0.6668, 0.6674, 0.0565], ["Ga", 0.8326, 0.9994, 0.0561], ["Ga", 0.6672, 0.1665, 0.0564], ["Ga", 0.8337, 0.5008, 0.0575], ["Ga", 0.9994, 0.8333, 0.0571], ["Ga", 0.9988, 0.3326, 0.0571], ["N", 0.0, 0.5, 0.0708], ["N", 0.1667, 0.8333, 0.0708], ["N", 0.0, 0.0, 0.0708], ["N", 0.1667, 0.3333, 0.0708], ["N", 0.3333, 0.6667, 0.0708], ["N", 0.3333, 0.1667, 0.0708], ["N", 0.5, 0.5, 0.0708], ["N", 0.6667, 0.8333, 0.0708], ["N", 0.5, 0.0, 0.0708], ["N", 0.6667, 0.3333, 0.0708], ["N", 0.8333, 0.6667, 0.0708], ["N", 0.8333, 0.1667, 0.0708], ["Ga", 0.0, 0.5, 0.1136], ["Ga", 0.1667, 0.8333, 0.1136], ["Ga", 0.0, 0.0, 0.1136], ["Ga", 0.1667, 0.3333, 0.1136], ["Ga", 0.3333, 0.6667, 0.1136], ["Ga", 0.3333, 0.1667, 0.1136], ["Ga", 0.5, 0.5, 0.1136], ["Ga", 0.6667, 0.8333, 0.1136], ["Ga", 0.5, 0.0, 0.1136], ["Ga", 0.6667, 0.3333, 0.1136], ["Ga", 0.8333, 0.6667, 0.1136], ["Ga", 0.8333, 0.1667, 0.1136], ["N", 0.1667, 0.6667, 0.1277], ["N", 0.3333, 1.0, 0.1277], ["N", 0.1667, 0.1667, 0.1277], ["N", 0.3333, 0.5, 0.1277], ["N", 0.5, 0.8333, 0.1277], ["N", 0.5, 0.3333, 0.1277], ["N", 0.6667, 0.6667, 0.1277], ["N", 0.8333, 1.0, 0.1277], ["N", 0.6667, 0.1667, 0.1277], ["N", 0.8333, 0.5, 0.1277], ["N", 0.0, 0.8333, 0.1277], ["N", 1.0, 0.3333, 0.1277], ["Ga", 0.1667, 0.6667, 0.1705], ["Ga", 0.3333, 1.0, 0.1705], ["Ga", 0.1667, 0.1667, 0.1705], ["Ga", 0.3333, 0.5, 0.1705], ["Ga", 0.5, 0.8333, 0.1705], ["Ga", 0.5, 0.3333, 0.1705], ["Ga", 0.6667, 0.6667, 0.1705], ["Ga", 0.8333, 1.0, 0.1705], ["Ga", 0.6667, 0.1667, 0.1705], ["Ga", 0.8333, 0.5, 0.1705], ["Ga", 0.0, 0.8333, 0.1705], ["Ga", 1.0, 0.3333, 0.1705], ["N", 0.0, 0.5, 0.1845], ["N", 0.1667, 0.8333, 0.1845], ["N", 0.0, 0.0, 0.1845], ["N", 0.1667, 0.3333, 0.1845], ["N", 0.3333, 0.6667, 0.1845], ["N", 0.3333, 0.1667, 0.1845], ["N", 0.5, 0.5, 0.1845], ["N", 0.6667, 0.8333, 0.1845], ["N", 0.5, 0.0, 0.1845], ["N", 0.6667, 0.3333, 0.1845], ["N", 0.8333, 0.6667, 0.1845], ["N", 0.8333, 0.1667, 0.1845], ["Ga", 0.0, 0.5, 0.2273], ["Ga", 0.1667, 0.8333, 0.2273], ["Ga", 0.0, 0.0, 0.2273], ["Ga", 0.1667, 0.3333, 0.2273], ["Ga", 0.3333, 0.6667, 0.2273], ["Ga", 0.3333, 0.1667, 0.2273], ["Ga", 0.5, 0.5, 0.2273], ["Ga", 0.6667, 0.8333, 0.2273], ["Ga", 0.5, 0.0, 0.2273], ["Ga", 0.6667, 0.3333, 0.2273], ["Ga", 0.8333, 0.6667, 0.2273], ["Ga", 0.8333, 0.1667, 0.2273], ["N", 0.1667, 0.6667, 0.2413], ["N", 0.3333, 1.0, 0.2413], ["N", 0.1667, 0.1667, 0.2413], ["N", 0.3333, 0.5, 0.2413], ["N", 0.5, 0.8333, 0.2413], ["N", 0.5, 0.3333, 0.2413], ["N", 0.6667, 0.6667, 0.2413], ["N", 0.8333, 1.0, 0.2413], ["N", 0.6667, 0.1667, 0.2413], ["N", 0.8333, 0.5, 0.2413], ["N", 0.0, 0.8333, 0.2413], ["N", 1.0, 0.3333, 0.2413], ["H", 0.3333, 1.0, 0.2636], ["H", 0.1667, 0.1667, 0.2636], ["H", 0.3333, 0.5, 0.2636], ["H", 0.5, 0.8333, 0.2636], ["H", 0.6667, 0.6667, 0.2636], ["H", 0.6667, 0.1667, 0.2636], ["H", 0.8333, 0.5, 0.2636], ["H", 0.0, 0.8333, 0.2636], ["H", 1.0, 0.3333, 0.2636], ["O", 0.7687, 0.2407, 0.7539], ["O", 0.009, 0.9925, 0.9601], ["Sm", 0.814, 0.5037, 0.797], ["Ta", 0.4629, 0.1567, 0.679], ["O", 0.625, 0.3861, 0.769], ["Sm", 0.6091, 0.0261, 0.8532], ["O", 0.1714, 0.3411, 0.9615], ["O", 0.5242, 0.0947, 0.7674], ["O", 0.6078, 0.1983, 0.8752], ["O", 0.9401, 0.7238, 0.8192], ["O", 0.5156, 0.6269, 0.7739], ["Ta", 0.1825, 0.5075, 0.6818], ["O", 0.7252, 0.1927, 0.8195], ["O", 0.0097, 0.4842, 0.657], ["O", 0.2237, 0.0693, 0.7974], ["O", 0.0016, 0.5196, 0.9619], ["O", 0.1553, 0.3407, 0.6559], ["O", 0.7574, 0.4266, 0.718], ["O", 0.3492, 0.6939, 0.9569], ["Ta", 0.7696, 0.8717, 0.8763], ["O", 0.9895, 0.6913, 0.7158], ["O", 0.1786, 0.272, 0.8464], ["O", 0.4013, 0.8958, 0.9038], ["O", 0.3766, 0.9623, 0.8458], ["O", 0.6318, 0.8066, 0.9576], ["Sm", 0.025, 0.1439, 0.6817], ["O", 0.9381, 0.6691, 0.9101], ["Sm", 0.1319, 0.6611, 0.7444], ["Ta", 0.9844, 0.321, 0.7504], ["Ta", 0.9289, 0.7191, 0.8601], ["O", 0.1227, 0.7774, 0.8668], ["O", 0.9489, 0.9016, 0.8597], ["O", 0.7958, 0.0509, 0.8865], ["Sm", 0.075, 0.8551, 0.6816], ["O", 0.5238, 0.5362, 0.655], ["O", 0.1651, 0.3881, 0.7644], ["O", 0.8264, 0.6716, 0.7627], ["Ta", 0.4929, 0.8362, 0.9364], ["Ta", 0.1296, 0.0125, 0.7519], ["O", 0.4672, 0.4125, 0.8526], ["O", 0.525, 0.7609, 0.7011], ["O", 0.5836, 0.7861, 0.9017], ["Ta", 0.3002, 0.2856, 0.8751], ["O", 0.3705, 0.3725, 0.7941], ["Sm", 0.4005, 0.8413, 0.6789], ["Sm", 0.8225, 0.3137, 0.683], ["O", 0.237, 0.6779, 0.704], ["O", 0.9146, 0.1825, 0.7852], ["Ta", 0.0101, 0.8427, 0.9359], ["O", 0.7055, 0.8775, 0.8381], ["Sm", 0.3912, 0.4255, 0.7425], ["O", 0.739, 0.6752, 0.876], ["O", 0.0173, 0.9824, 0.6531], ["O", 0.5991, 0.566, 0.7178], ["Ta", 0.4846, 0.7651, 0.7901], ["Ta", 0.6163, 0.6863, 0.6811], ["Sm", 0.143, 0.2144, 0.7985], ["O", 0.8116, 0.7289, 0.6891], ["Ta", 0.4854, 0.5143, 0.8184], ["O", 0.98, 0.9861, 0.7751], ["Sm", 0.8083, 0.8127, 0.7962], ["O", 0.1256, 0.8195, 0.962], ["O", 0.4093, 0.4351, 0.9057], ["O", 0.8285, 0.6601, 0.9587], ["O", 0.8271, 0.5003, 0.8506], ["O", 0.6735, 0.5892, 0.8133], ["O", 0.1525, 0.9467, 0.9099], ["O", 0.197, 0.8151, 0.6513], ["O", 0.8677, 0.3849, 0.9075], ["O", 0.2393, 0.203, 0.7502], ["O", 0.1901, 0.88, 0.7569], ["Sm", 0.6373, 0.6319, 0.9242], ["O", 0.5009, 0.0335, 0.6525], ["O", 0.7093, 0.3697, 0.9623], ["O", 0.4791, 0.4935, 0.9597], ["O", 0.3258, 0.9884, 0.6962], ["O", 0.6781, 0.829, 0.6525], ["O", 0.0653, 0.9991, 0.7131], ["O", 0.3254, 0.7516, 0.775], ["O", 0.5222, 0.9858, 0.9592], ["O", 0.8588, 0.8746, 0.9163], ["O", 0.0243, 0.4392, 0.7138], ["O", 0.9442, 0.1834, 0.722], ["O", 0.6505, 0.3146, 0.6567], ["Ta", 0.314, 0.3344, 0.9417], ["Ta", 0.7094, 0.1001, 0.7848], ["O", 0.4315, 0.6539, 0.8253], ["O", 0.3376, 0.198, 0.9596], ["O", 0.463, 0.2657, 0.7158], ["O", 0.6178, 0.1584, 0.7047], ["Ta", 0.8556, 0.5004, 0.9398], ["Sm", 0.9423, 0.11, 0.9274], ["Sm", 0.3356, 0.964, 0.7962], ["O", 0.8482, 0.1591, 0.9595], ["O", 0.3191, 0.6387, 0.6534], ["O", 0.6804, 0.9084, 0.7757], ["O", 0.5328, 0.9463, 0.8085], ["Ta", 0.284, 0.9385, 0.8816], ["O", 0.9737, 0.4869, 0.7709], ["O", 0.3258, 0.1335, 0.8762], ["O", 0.1726, 0.2258, 0.9098], ["Ta", 0.5978, 0.2534, 0.7404], ["Ta", 0.7322, 0.3791, 0.8825], ["Ta", 0.7927, 0.61, 0.7235], ["O", 0.3467, 0.1854, 0.6535], ["O", 0.8581, 0.1664, 0.6568], ["O", 0.2737, 0.4436, 0.7059], ["O", 0.6686, 0.4504, 0.9112]]}, "structure_after_r2scan": {"lattice_angstrom": [[9.567, 5.524, 0.0], [-9.567, 5.524, 0.0], [0.0, 0.0, 45.705]], "sites_fractional": [["Ga", 0.0074, 0.4999, 0.6159], ["Ga", 0.1785, 0.832, 0.6121], ["Ga", 0.0028, 0.9994, 0.6142], ["Ga", 0.1681, 0.3374, 0.6139], ["Ga", 0.334, 0.6648, 0.613], ["Ga", 0.332, 0.1689, 0.6129], ["Ga", 0.5019, 0.5012, 0.6151], ["Ga", 0.6684, 0.8379, 0.6139], ["Ga", 0.5028, 0.0086, 0.6116], ["Ga", 0.6645, 0.3304, 0.6163], ["Ga", 0.8357, 0.6674, 0.6068], ["Ga", 0.8404, 0.1662, 0.6156], ["N", 0.1676, 0.6606, 0.5984], ["N", 0.3356, 0.0059, 0.598], ["N", 0.1662, 0.1692, 0.5998], ["N", 0.3382, 0.5004, 0.5995], ["N", 0.5, 0.8364, 0.6002], ["N", 0.5032, 0.3364, 0.6004], ["N", 0.6689, 0.6695, 0.5997], ["N", 0.8363, 0.999, 0.5999], ["N", 0.6758, 0.1719, 0.5999], ["N", 0.8357, 0.4984, 0.6019], ["N", 0.006, 0.8327, 0.5998], ["N", 0.0011, 0.3342, 0.5995], ["Ga", 0.1664, 0.6649, 0.5567], ["Ga", 0.3339, 0.0013, 0.5563], ["Ga", 0.1668, 0.1677, 0.5573], ["Ga", 0.3335, 0.4995, 0.5573], ["Ga", 0.4995, 0.8336, 0.5573], ["Ga", 0.5007, 0.3339, 0.5577], ["Ga", 0.6649, 0.6669, 0.5566], ["Ga", 0.8338, 0.0007, 0.5575], ["Ga", 0.669, 0.168, 0.5576], ["Ga", 0.8338, 0.4972, 0.5574], ["Ga", 0.0025, 0.8352, 0.5565], ["Ga", 1.0, 0.3332, 0.5575], ["N", 0.0, 0.5, 0.5431], ["N", 0.1667, 0.8333, 0.5431], ["N", 0.0, 0.0, 0.5431], ["N", 0.1667, 0.3333, 0.5431], ["N", 0.3333, 0.6667, 0.5431], ["N", 0.3333, 0.1667, 0.5431], ["N", 0.5, 0.5, 0.5431], ["N", 0.6667, 0.8333, 0.5431], ["N", 0.5, 0.0, 0.5431], ["N", 0.6667, 0.3333, 0.5431], ["N", 0.8333, 0.6667, 0.5431], ["N", 0.8333, 0.1667, 0.5431], ["Ga", 0.0, 0.5, 0.5002], ["Ga", 0.1667, 0.8333, 0.5002], ["Ga", 0.0, 0.0, 0.5002], ["Ga", 0.1667, 0.3333, 0.5002], ["Ga", 0.3333, 0.6667, 0.5002], ["Ga", 0.3333, 0.1667, 0.5002], ["Ga", 0.5, 0.5, 0.5002], ["Ga", 0.6667, 0.8333, 0.5002], ["Ga", 0.5, 0.0, 0.5002], ["Ga", 0.6667, 0.3333, 0.5002], ["Ga", 0.8333, 0.6667, 0.5002], ["Ga", 0.8333, 0.1667, 0.5002], ["N", 0.1667, 0.6667, 0.4862], ["N", 0.3333, 1.0, 0.4862], ["N", 0.1667, 0.1667, 0.4862], ["N", 0.3333, 0.5, 0.4862], ["N", 0.5, 0.8333, 0.4862], ["N", 0.5, 0.3333, 0.4862], ["N", 0.6667, 0.6667, 0.4862], ["N", 0.8333, 1.0, 0.4862], ["N", 0.6667, 0.1667, 0.4862], ["N", 0.8333, 0.5, 0.4862], ["N", 0.0, 0.8333, 0.4862], ["N", 1.0, 0.3333, 0.4862], ["Ga", 0.1667, 0.6667, 0.4434], ["Ga", 0.3333, 1.0, 0.4434], ["Ga", 0.1667, 0.1667, 0.4434], ["Ga", 0.3333, 0.5, 0.4434], ["Ga", 0.5, 0.8333, 0.4434], ["Ga", 0.5, 0.3333, 0.4434], ["Ga", 0.6667, 0.6667, 0.4434], ["Ga", 0.8333, 1.0, 0.4434], ["Ga", 0.6667, 0.1667, 0.4434], ["Ga", 0.8333, 0.5, 0.4434], ["Ga", 0.0, 0.8333, 0.4434], ["Ga", 1.0, 0.3333, 0.4434], ["N", 0.0, 0.5, 0.4294], ["N", 0.1667, 0.8333, 0.4294], ["N", 0.0, 0.0, 0.4294], ["N", 0.1667, 0.3333, 0.4294], ["N", 0.3333, 0.6667, 0.4294], ["N", 0.3333, 0.1667, 0.4294], ["N", 0.5, 0.5, 0.4294], ["N", 0.6667, 0.8333, 0.4294], ["N", 0.5, 0.0, 0.4294], ["N", 0.6667, 0.3333, 0.4294], ["N", 0.8333, 0.6667, 0.4294], ["N", 0.8333, 0.1667, 0.4294], ["Ga", 0.0, 0.5, 0.3866], ["Ga", 0.1667, 0.8333, 0.3866], ["Ga", 0.0, 0.0, 0.3866], ["Ga", 0.1667, 0.3333, 0.3866], ["Ga", 0.3333, 0.6667, 0.3866], ["Ga", 0.3333, 0.1667, 0.3866], ["Ga", 0.5, 0.5, 0.3866], ["Ga", 0.6667, 0.8333, 0.3866], ["Ga", 0.5, 0.0, 0.3866], ["Ga", 0.6667, 0.3333, 0.3866], ["Ga", 0.8333, 0.6667, 0.3866], ["Ga", 0.8333, 0.1667, 0.3866], ["N", 0.1667, 0.6667, 0.3726], ["N", 0.3333, 1.0, 0.3726], ["N", 0.1667, 0.1667, 0.3726], ["N", 0.3333, 0.5, 0.3726], ["N", 0.5, 0.8333, 0.3726], ["N", 0.5, 0.3333, 0.3726], ["N", 0.6667, 0.6667, 0.3726], ["N", 0.8333, 1.0, 0.3726], ["N", 0.6667, 0.1667, 0.3726], ["N", 0.8333, 0.5, 0.3726], ["N", 0.0, 0.8333, 0.3726], ["N", 1.0, 0.3333, 0.3726], ["H", 0.3333, 1.0, 0.3503], ["H", 0.1667, 0.1667, 0.3503], ["H", 0.3333, 0.5, 0.3503], ["H", 0.5, 0.8333, 0.3503], ["H", 0.6667, 0.6667, 0.3503], ["H", 0.6667, 0.1667, 0.3503], ["H", 0.8333, 0.5, 0.3503], ["H", 0.0, 0.8333, 0.3503], ["H", 1.0, 0.3333, 0.3503], ["Ga", 0.9989, 0.4996, 0.0019], ["Ga", 0.1618, 0.8303, 0.001], ["Ga", 0.9967, 0.997, 0.0011], ["Ga", 0.1608, 0.332, 0.0023], ["Ga", 0.3308, 0.6662, 0.9996], ["Ga", 0.3316, 0.1665, 0.0003], ["Ga", 0.4975, 0.4994, 0.0007], ["Ga", 0.6623, 0.8315, 0.999], ["Ga", 0.5006, 0.0002, 0.9999], ["Ga", 0.6668, 0.3343, 0.001], ["Ga", 0.8297, 0.6638, 0.0008], ["Ga", 0.8298, 0.1651, 0.9989], ["N", 0.1668, 0.6664, 0.0143], ["N", 0.3318, 0.9993, 0.013], ["N", 0.1641, 0.165, 0.0144], ["N", 0.3306, 0.5004, 0.0142], ["N", 0.4973, 0.8319, 0.0142], ["N", 0.4987, 0.3332, 0.0142], ["N", 0.6638, 0.666, 0.0136], ["N", 0.8288, 0.9965, 0.0137], ["N", 0.6643, 0.1666, 0.014], ["N", 0.8329, 0.5011, 0.0153], ["N", 0.9953, 0.8304, 0.0151], ["N", 0.9958, 0.332, 0.0148], ["Ga", 0.1672, 0.6667, 0.0569], ["Ga", 0.3336, 0.0001, 0.0564], ["Ga", 0.1663, 0.1661, 0.057], ["Ga", 0.3332, 0.5008, 0.0569], ["Ga", 0.4999, 0.8331, 0.0566], ["Ga", 0.5001, 0.3334, 0.0568], ["Ga", 0.6666, 0.6672, 0.0566], ["Ga", 0.8323, 0.9994, 0.0564], ["Ga", 0.6667, 0.1666, 0.0566], ["Ga", 0.8333, 0.5005, 0.0573], ["Ga", 0.999, 0.8328, 0.0572], ["Ga", 0.9988, 0.3327, 0.0571], ["N", 0.0, 0.5, 0.0708], ["N", 0.1667, 0.8333, 0.0708], ["N", 0.0, 0.0, 0.0708], ["N", 0.1667, 0.3333, 0.0708], ["N", 0.3333, 0.6667, 0.0708], ["N", 0.3333, 0.1667, 0.0708], ["N", 0.5, 0.5, 0.0708], ["N", 0.6667, 0.8333, 0.0708], ["N", 0.5, 0.0, 0.0708], ["N", 0.6667, 0.3333, 0.0708], ["N", 0.8333, 0.6667, 0.0708], ["N", 0.8333, 0.1667, 0.0708], ["Ga", 0.0, 0.5, 0.1136], ["Ga", 0.1667, 0.8333, 0.1136], ["Ga", 0.0, 0.0, 0.1136], ["Ga", 0.1667, 0.3333, 0.1136], ["Ga", 0.3333, 0.6667, 0.1136], ["Ga", 0.3333, 0.1667, 0.1136], ["Ga", 0.5, 0.5, 0.1136], ["Ga", 0.6667, 0.8333, 0.1136], ["Ga", 0.5, 0.0, 0.1136], ["Ga", 0.6667, 0.3333, 0.1136], ["Ga", 0.8333, 0.6667, 0.1136], ["Ga", 0.8333, 0.1667, 0.1136], ["N", 0.1667, 0.6667, 0.1277], ["N", 0.3333, 1.0, 0.1277], ["N", 0.1667, 0.1667, 0.1277], ["N", 0.3333, 0.5, 0.1277], ["N", 0.5, 0.8333, 0.1277], ["N", 0.5, 0.3333, 0.1277], ["N", 0.6667, 0.6667, 0.1277], ["N", 0.8333, 1.0, 0.1277], ["N", 0.6667, 0.1667, 0.1277], ["N", 0.8333, 0.5, 0.1277], ["N", 0.0, 0.8333, 0.1277], ["N", 1.0, 0.3333, 0.1277], ["Ga", 0.1667, 0.6667, 0.1705], ["Ga", 0.3333, 1.0, 0.1705], ["Ga", 0.1667, 0.1667, 0.1705], ["Ga", 0.3333, 0.5, 0.1705], ["Ga", 0.5, 0.8333, 0.1705], ["Ga", 0.5, 0.3333, 0.1705], ["Ga", 0.6667, 0.6667, 0.1705], ["Ga", 0.8333, 1.0, 0.1705], ["Ga", 0.6667, 0.1667, 0.1705], ["Ga", 0.8333, 0.5, 0.1705], ["Ga", 0.0, 0.8333, 0.1705], ["Ga", 1.0, 0.3333, 0.1705], ["N", 0.0, 0.5, 0.1845], ["N", 0.1667, 0.8333, 0.1845], ["N", 0.0, 0.0, 0.1845], ["N", 0.1667, 0.3333, 0.1845], ["N", 0.3333, 0.6667, 0.1845], ["N", 0.3333, 0.1667, 0.1845], ["N", 0.5, 0.5, 0.1845], ["N", 0.6667, 0.8333, 0.1845], ["N", 0.5, 0.0, 0.1845], ["N", 0.6667, 0.3333, 0.1845], ["N", 0.8333, 0.6667, 0.1845], ["N", 0.8333, 0.1667, 0.1845], ["Ga", 0.0, 0.5, 0.2273], ["Ga", 0.1667, 0.8333, 0.2273], ["Ga", 0.0, 0.0, 0.2273], ["Ga", 0.1667, 0.3333, 0.2273], ["Ga", 0.3333, 0.6667, 0.2273], ["Ga", 0.3333, 0.1667, 0.2273], ["Ga", 0.5, 0.5, 0.2273], ["Ga", 0.6667, 0.8333, 0.2273], ["Ga", 0.5, 0.0, 0.2273], ["Ga", 0.6667, 0.3333, 0.2273], ["Ga", 0.8333, 0.6667, 0.2273], ["Ga", 0.8333, 0.1667, 0.2273], ["N", 0.1667, 0.6667, 0.2413], ["N", 0.3333, 1.0, 0.2413], ["N", 0.1667, 0.1667, 0.2413], ["N", 0.3333, 0.5, 0.2413], ["N", 0.5, 0.8333, 0.2413], ["N", 0.5, 0.3333, 0.2413], ["N", 0.6667, 0.6667, 0.2413], ["N", 0.8333, 1.0, 0.2413], ["N", 0.6667, 0.1667, 0.2413], ["N", 0.8333, 0.5, 0.2413], ["N", 0.0, 0.8333, 0.2413], ["N", 1.0, 0.3333, 0.2413], ["H", 0.3333, 1.0, 0.2636], ["H", 0.1667, 0.1667, 0.2636], ["H", 0.3333, 0.5, 0.2636], ["H", 0.5, 0.8333, 0.2636], ["H", 0.6667, 0.6667, 0.2636], ["H", 0.6667, 0.1667, 0.2636], ["H", 0.8333, 0.5, 0.2636], ["H", 0.0, 0.8333, 0.2636], ["H", 1.0, 0.3333, 0.2636], ["O", 0.7708, 0.2643, 0.7555], ["O", 0.9937, 0.9795, 0.9608], ["Sm", 0.7984, 0.4745, 0.7957], ["Ta", 0.4652, 0.1614, 0.6774], ["O", 0.5959, 0.3826, 0.7662], ["Sm", 0.5677, 0.9467, 0.865], ["O", 0.1646, 0.3325, 0.9615], ["O", 0.53, 0.0991, 0.7674], ["O", 0.6124, 0.1632, 0.876], ["O", 0.9493, 0.7127, 0.8176], ["O", 0.5539, 0.6633, 0.7805], ["Ta", 0.1901, 0.5185, 0.6806], ["O", 0.7274, 0.2532, 0.8156], ["O", 0.0183, 0.4915, 0.6565], ["O", 0.2254, 0.0836, 0.7982], ["O", 0.9917, 0.511, 0.9617], ["O", 0.165, 0.3557, 0.6537], ["O", 0.7577, 0.4241, 0.7179], ["O", 0.3383, 0.6828, 0.9583], ["Ta", 0.822, 0.8877, 0.872], ["O", 0.999, 0.6947, 0.7149], ["O", 0.1709, 0.2698, 0.8493], ["O", 0.3915, 0.8947, 0.9054], ["O", 0.3556, 0.9307, 0.8478], ["O", 0.6264, 0.8061, 0.9584], ["Sm", 0.0503, 0.1627, 0.683], ["O", 0.9294, 0.658, 0.9123], ["Sm", 0.1536, 0.6761, 0.745], ["Ta", 0.9858, 0.3362, 0.7494], ["Ta", 0.9319, 0.6952, 0.8573], ["O", 0.1159, 0.755, 0.8697], ["O", 0.9856, 0.9083, 0.8568], ["O", 0.8109, 0.0466, 0.8846], ["Sm", 0.0945, 0.8641, 0.6806], ["O", 0.5304, 0.534, 0.6545], ["O", 0.1665, 0.3973, 0.7623], ["O", 0.8255, 0.6648, 0.7604], ["Ta", 0.4826, 0.8291, 0.9386], ["Ta", 0.1387, 0.0251, 0.7533], ["O", 0.4626, 0.4183, 0.8536], ["O", 0.531, 0.7441, 0.7054], ["O", 0.5598, 0.7865, 0.9029], ["Ta", 0.2998, 0.2827, 0.8755], ["O", 0.3705, 0.4057, 0.7961], ["Sm", 0.4397, 0.8563, 0.68], ["Sm", 0.8286, 0.3059, 0.6836], ["O", 0.2546, 0.6894, 0.7029], ["O", 0.9173, 0.2032, 0.786], ["Ta", 0.9999, 0.8317, 0.937], ["O", 0.7183, 0.8679, 0.8374], ["Sm", 0.4031, 0.4395, 0.7427], ["O", 0.7567, 0.6847, 0.873], ["O", 0.0195, 0.9881, 0.6533], ["O", 0.6089, 0.5636, 0.716], ["Ta", 0.5093, 0.7982, 0.7952], ["Ta", 0.6214, 0.6833, 0.6807], ["Sm", 0.1409, 0.2304, 0.7994], ["O", 0.8165, 0.7293, 0.6864], ["Ta", 0.4963, 0.5358, 0.821], ["O", 0.9829, 0.9988, 0.7741], ["Sm", 0.8055, 0.8067, 0.7928], ["O", 0.1234, 0.8162, 0.9621], ["O", 0.4079, 0.4336, 0.9064], ["O", 0.8222, 0.6547, 0.9591], ["O", 0.8382, 0.49, 0.8524], ["O", 0.6781, 0.5785, 0.8156], ["O", 0.1366, 0.9395, 0.9099], ["O", 0.2154, 0.8197, 0.6496], ["O", 0.866, 0.3684, 0.9086], ["O", 0.25, 0.2161, 0.7512], ["O", 0.1978, 0.8923, 0.7588], ["Sm", 0.6345, 0.6329, 0.9215], ["O", 0.5088, 0.0446, 0.6507], ["O", 0.6954, 0.3676, 0.9616], ["O", 0.4772, 0.4926, 0.9601], ["O", 0.3351, 0.9918, 0.6956], ["O", 0.6502, 0.8304, 0.6537], ["O", 0.0789, 0.0089, 0.7143], ["O", 0.3503, 0.7742, 0.7778], ["O", 0.5117, 0.984, 0.9598], ["O", 0.8522, 0.8658, 0.9152], ["O", 0.0351, 0.4559, 0.7136], ["O", 0.9272, 0.1967, 0.7195], ["O", 0.6512, 0.318, 0.6566], ["Ta", 0.3134, 0.3325, 0.9424], ["Ta", 0.7153, 0.1282, 0.7875], ["O", 0.4484, 0.6812, 0.8304], ["O", 0.3358, 0.1952, 0.96], ["O", 0.464, 0.2689, 0.7131], ["O", 0.6131, 0.1506, 0.7047], ["Ta", 0.847, 0.4886, 0.9389], ["Sm", 0.9409, 0.1139, 0.9282], ["Sm", 0.3447, 0.9807, 0.7993], ["O", 0.8354, 0.1593, 0.9601], ["O", 0.334, 0.6467, 0.6532], ["O", 0.689, 0.9357, 0.7773], ["O", 0.5589, 0.9773, 0.815], ["Ta", 0.2703, 0.9307, 0.883], ["O", 0.9844, 0.4976, 0.77], ["O", 0.3238, 0.127, 0.8749], ["O", 0.1767, 0.222, 0.9105], ["Ta", 0.5938, 0.2543, 0.739], ["Ta", 0.732, 0.3486, 0.8813], ["Ta", 0.8031, 0.611, 0.7214], ["O", 0.3371, 0.1789, 0.6532], ["O", 0.8687, 0.166, 0.6551], ["O", 0.2647, 0.4337, 0.7043], ["O", 0.6667, 0.4324, 0.9065]]}, "definitions": "The barrier for holes is the channel's valence edge less the insulator's, and that for electrons is the insulator's conduction edge less the channel's. By our own rule, the glass's valence edge passes over one filled level for every 20 anions, which in oxides usually puts it 0.2 to 0.7 eV under the highest, and with nitrogen can put it further. Its conduction edge passes over up to as many empty levels that are spread over fewer than ten atoms.", "run_times": ["r²SCAN and HSE06 on the channel's crystal in our DFT code (4 atoms): 11 s on 16 vCPUs (Intel Xeon).", "melt, quench and vibrations of the glass with PET-MAD, 6 runs (93 atoms): 1,441 to 2,507 s each on 4 vCPUs (AMD EPYC).", "r²SCAN relaxation of the glass in our DFT code, 6 runs (93 atoms): 214 to 911 s each on 16 vCPUs (Intel Xeon).", "levels of the glass in our DFT code, once with HSE06 and twice with dielectric-dependent PBE0, 6 runs (93 atoms): 222 to 548 s each on 16 vCPUs (AMD EPYC, Intel Xeon).", "melt and quench of the insulator on the channel with PET-MAD, 10 runs (276 atoms): 1,202 to 2,524 s each on 16 vCPUs (AMD EPYC).", "r²SCAN relaxation of the stack in our DFT code, 10 runs (366 atoms): 435 to 1,155 s each on 16 vCPUs (Intel Xeon)."]}